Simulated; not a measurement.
{"formula": "Ca3Rh8B6", "space_group": "Fmmm", "property": "plasma frequency and Fermi velocity", "method": {"name": "r²SCAN", "program": "The DFT code and BoltzTraP2 26.3.1", "known_error": "In our tests on 28 metals, its plasma frequencies missed the measured ones by 13% in the median and were mostly too high, most of all in the magnets Fe and FeSn, at 1.7 and 2.6 times the measured."}, "notes": ["BoltzTraP2 interpolated the bands from 433 irreducible k-points. The sums over the Fermi surface are at 300 K, without spin–orbit coupling. The plasma frequency is Drude's, unscreened. All electrons are taken to have one mean free path λ, which isn't calculated. Correlations that make electrons heavier are left out."], "values": {"plasma_frequency_eV": 3.32, "rms_fermi_velocity_1e5_m_per_s": 4.6, "resistivity_times_mean_free_path_1e-16_ohm_m2": 21.7, "lowest_plasma_frequency_eV": 3.19, "highest_plasma_frequency_eV": 3.55, "resistivity_times_mean_free_path_along_best_axis_1e-16_ohm_m2": 19.7, "resistivity_times_mean_free_path_along_worst_axis_1e-16_ohm_m2": 24.4}, "structure": {"cell": {"a": 5.499, "b": 9.726, "c": 17.01}, "sites": [["Ca", "4a", 0, 0, 0], ["Ca", "8i", 0, 0, 0.1821], ["Rh", "8f", 0.25, 0.25, 0.25], ["Rh", "8i", 0, 0, 0.4135], ["Rh", "16j", 0.25, 0.25, 0.0848], ["B", "8h", 0, 0.3335, 0], ["B", "16m", 0, 0.1601, 0.3288]], "relaxed_in": "r²SCAN", "starting_structure": "a measured one from the Crystallography Open Database"}, "ground_state": {"method": "r²SCAN", "program": "dft", "energy_above_hull_meV_per_atom": 0, "magnetic_order": "none"}, "notes_on_the_results": {"notes": ["The plasma frequency is 3.55 eV along a, 3.20 along b and 3.19 along c, with a root mean square of 3.32.", "The resistivity times λ is 19.7 × 10⁻¹⁶ Ω m² along a, 21.5 along c and 24.4 along b, with a harmonic mean of 21.7."]}, "run_times": {"this_property": ["r²SCAN single point with band energies, 5 runs (17 atoms, 192 k-points): from 11 s (bands at 70 k-points) to 30 s (bands at 433 k-points) on 16 vCPUs (AMD EPYC), summing to 1.7 min.", "BoltzTraP2, band interpolation and Boltzmann transport, 3 runs (17 atoms): from 3 s (5 bands, 70 irreducible k-points) to 4 s (6 bands, 176 irreducible k-points) on 4 vCPUs (AMD EPYC), summing to 10 s.", "Together these used 28 vCPU-minutes."]}}